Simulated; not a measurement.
{"formula": "Ca4Mn3O10", "space_group": "Pbca", "property": "orbital make-up of the electronic states", "method": {"name": "r²SCAN+U (U = 1.7 eV on Mn), with Löwdin's projections of the states", "program": "our DFT code", "known_error": "In our tests on eleven compounds of Cr to Ni, VASP's U, which acts on other orbitals than our DFT code's, gave the d states 1 to 9 points more of the valence edge, in one made the lowest empty state another band's, and moved the d states' centre up by up to 0.4 eV and the anion's p down by up to 0.6 in the five where those were compared, while another choice of orbitals often changes a share by 10 to 60% of itself."}, "notes": ["Our DFT code projects the states on free atoms' orbitals, made orthogonal by Löwdin's method, and our own script averages over energy, so counts and shares are approximate.", "A shell's centre is the mean energy of the middle 80% of its filled states, over all its element's atoms, and its marks are the means around their 10% and 90% points. Its count includes its share of the bonds, so a formally empty shell has one too.", "What a shell has below the lowest energy that is counted, as in the 2s bands of N, O and F, is left out, so its count can be short.", "Energies are from the valence-band top, and states are counted down to −12 eV. A shell may have gaps between its marks, so its centre is a mean and needn't be a level. Weight in a distant band can pull a mark far out, and the centre too.", "The U lowers the filled states of the shell that it acts on and raises the empty ones, so these figures depend on its size.", "The shares of the highest filled and the lowest empty state are means over any states that are degenerate with them. Those within 0.3 eV can differ, since a flatter band nearby can outweigh that state.", "The rest of the states lies in shells that aren't named, such as most elements' outer s, or in no orbital, as between the atoms. Most metals' empty p shells aren't projected on, so their neighbours' counts and shares take in part of that weight.", "The empty d shell of Ca is projected on for the shares, and not for the counts.", "The d shell of Ca is wide enough to take in part of the neighbours' states, so its weight in the filled states can be too high.", "The remaining notes are on the crystal's structure and ground state.", "In our tests on oxides, the gap in r²SCAN with a U missed measured ones by 0.5 eV on average, and was about as often too wide as too narrow.", "r²SCAN+U can choose the wrong magnetic order, or give one to a crystal that really has none."], "values": {"filled_shells": {"Mn 3d": {"electrons_per_atom": 4.8, "centre_eV": -3.84, "lower_mark_eV": -5.3, "upper_mark_eV": -0.9}, "O 2p": {"electrons_per_atom": 5.1, "centre_eV": -2.14, "lower_mark_eV": -4.9, "upper_mark_eV": -0.3}}, "shares_within_0.3_eV_of_the_valence_band_top_percent": {"O 2p": 87, "Mn 3d": 8, "Ca 3d": 3, "the rest": 2}, "shares_within_0.3_eV_of_the_conduction_band_bottom_percent": {"Mn 3d": 76, "O 2p": 15, "Ca 3d": 1, "the rest": 8}, "shares_of_the_highest_filled_state_percent": {"O 2p": 88, "Mn 3d": 8, "Ca 3d": 3, "the rest": 1}, "shares_of_the_lowest_empty_state_percent": {"Mn 3d": 80, "O 2p": 10, "Ca 3d": 1, "the rest": 9}}, "structure": {"cell": {"a": 5.251, "b": 5.259, "c": 26.726}, "sites": [["Ca", "8c", 0.0063, 0.025, 0.2959], ["Ca", "8c", 0.0049, 0.5354, 0.9307], ["Mn", "4a", 0, 0, 0], ["Mn", "8c", 0.0009, -0.0012, 0.1405], ["O", "8c", 0.044, 0.0073, 0.7893], ["O", "8c", 0.0638, 0.0097, 0.0697], ["O", "8c", 0.21, 0.2105, 0.4904], ["O", "8c", 0.2136, 0.212, 0.3683], ["O", "8c", 0.215, 0.2171, 0.6483]], "relaxed_in": "r²SCAN+U (U = 1.7 eV on Mn)", "starting_structure": "a calculated one from the Materials Project"}, "ground_state": {"method": "r²SCAN+U", "program": "our DFT code", "energy_above_hull_meV_per_atom": 7, "magnetic_order": "antiferromagnetic"}, "run_times": {"this_property": ["Our DFT code, r²SCAN+U single point with density of states, 2 runs (68 atoms, 75 k-points, 363-point k-mesh for the density of states, spin-polarised): 17 to 18 min each on 16 vCPUs.", "Of these, the runs added for the analysis of the shells (methods run: r²SCAN+U) used 4.5 vCPU-hours.", "Of these, the runs added for the analysis of the band edges (methods run: r²SCAN+U) used 4.8 vCPU-hours.", "A calculation may also rest on runs that weren't added for it."]}}